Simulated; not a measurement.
{"formula": "Cu2Hg0.75Mn0.25SnS4", "space_group": "I-42m", "property": "random alloy", "of": {"alloy": "Cu2Hg1-xMnxSnS4", "x": 0.25}, "method": {"name": "r²SCAN on a special quasirandom cell of 128 atoms, at 0 K and without the entropy of mixing; the gap is HSE06's without spin–orbit coupling, from that cell's highest filled level to its lowest empty one", "program": "The DFT code, and icet 4.0 for the arrangement", "known_error": "We have no test on such alloys, and in our tests on seven alloys with a gap and no moments, whose interaction parameters were between 0 and 0.25 eV, those lay 0.03 eV from measured or fitted values on average, usually above."}, "notes": ["In our tests two codes' mixing energies differed by up to 1.3 meV per atom, which here would be 0.06 eV in the interaction parameter.", "Without a U, r²SCAN's gap in a compound with moments on an open d shell can be several times too narrow, or missing.", "r²SCAN can choose the wrong magnetic order for an end member, or give one to a crystal that really has none.", "Spin–orbit coupling is left out, which may narrow the gap.", "The cell holds only 4 Mn atoms, so it is a rough stand-in for a random alloy.", "The distances are means over each shared site's 4 nearest atoms."], "structure": {"cell": {"a": 5.56, "c": 10.907}, "sites": [["Cu", "4d", 0, 0.5, 0.25], [{"Hg": 0.75, "Mn": 0.25}, "2a", 0, 0, 0], ["Sn", "2b", 0, 0, 0.5], ["S", "8i", 0.2428, 0.2428, 0.3604]], "relaxed_in": "r²SCAN", "starting_structure": "one between the relaxed Cu2HgSnS4 and Cu2MnSnS4, both begun in the structure of Cu2HgSnS4, which is a calculated one from the Materials Project"}, "values": {"band_gap_eV": null, "mixing_energy_meV_per_atom": 1.2, "interaction_parameter_eV_per_shared_site": 0.049, "formation_energy_eV_per_atom": -0.439, "net_spin_moment_μB_per_atom": 0.0, "mean_sizes_of_spin_moments_in_atomic_spheres_μB": {"Mn": 4.18}, "density_g_per_cm3": 5.3, "volume_Å3_per_atom": 21.07, "volume_above_vegards_law_percent": 0.0, "mean_nearest_neighbour_distances_Å": {"Hg–S": 2.56, "Mn–S": 2.43}}, "ground_state": {"method": "r²SCAN", "program": "dft", "energy_above_hull_meV_per_atom": 10}, "notes_on_the_results": {"notes": ["Its gap in HSE06 has no value. The magnetic cell is over our size limit for HSE06, of about 1370 valence electrons.", "Among measured and predicted phases the hull is of Cu3SnS4 (I-42m), Cu2MnSn3S8 (R-3m), HgS (P3_221), Hg and MnS (F-43m), and lies 9 meV per atom below the end members in this structure, from which the mixing energy is taken.", "The cell's spins were started in the antiferromagnetic order that was found for Cu2MnSnS4. No other start was tried, so a lower state may exist, and a real alloy's spins may be disordered. The mixing energy is taken from each end member's own lowest state, which for Cu2HgSnS4 has no moments.", "The structure is the supercell's average, in Cu2HgSnS4's symmetry, and the atoms lie up to 0.12 Å from its sites. A learned potential took the relaxation's first steps, and DFT finished it.", "The formation energy is relative to fcc Cu, solid Hg, antiferromagnetic δ-Mn (lower in r²SCAN than its usual form), grey Sn and orthorhombic S₈.", "The MnS on the hull lies 45 meV per atom below its usual form, which is in space group Fm-3m (COD 9008675)."]}, "run_times": {"this_property": ["r²SCAN single point, 5 runs (8 atoms): from 10 s (200 k-points, light settings) to 21 s (600 k-points) on 4 vCPUs (AMD EPYC), summing to 73 s.", "r²SCAN relaxation (8 atoms, 245 k-points, 4 steps): 21 s on 4 vCPUs (AMD EPYC).", "r²SCAN single point with band energies, 3 runs (8 atoms, 245 k-points): from 10 s (bands at 11 k-points) to 24 s (bands at 115 k-points) on 4 vCPUs (AMD EPYC), summing to 44 s.", "r²SCAN single point with band energies (8 atoms, 245 k-points, bands at 394 k-points): 19 s on 16 vCPUs (AMD EPYC).", "r²SCAN single point with density of states (8 atoms, 147 k-points, 1,176-point k-mesh for the density of states): 19 s on 4 vCPUs (AMD EPYC).", "r²SCAN+SOC single point with density of states (8 atoms, 147 k-points, 1,176-point k-mesh for the density of states): 47 s on 16 vCPUs (AMD EPYC).", "r²SCAN+SOC single point with band energies (8 atoms, 147 k-points, bands at 10 k-points): 12 s on 16 vCPUs (AMD EPYC).", "The learned potential PET-OMat, first guess at the structure, which DFT may not use (8 atoms): 9 s on 4 vCPUs (AMD EPYC).", "r²SCAN single point, 7 runs (spin-polarised): from 9 s (8 atoms, 75 k-points, light settings) to 28 s (16 atoms, 64 k-points, light settings) on 4 vCPUs (AMD EPYC), summing to 2.0 min.", "r²SCAN single point, 2 runs (16 atoms, spin-polarised): 11 s (64 k-points, light settings) and 20 s (128 k-points) on 16 vCPUs (AMD EPYC).", "r²SCAN single point (128 atoms, 48 k-points, spin-polarised): 11 min on 32 vCPUs (Intel Xeon).", "r²SCAN relaxation (8 atoms, 245 k-points, spin-polarised, 5 steps): 15 s on 16 vCPUs (AMD EPYC).", "r²SCAN relaxation (128 atoms, 3×3×3 k-mesh, spin-polarised, 4 steps): 9.1 min on 32 vCPUs (AMD EPYC).", "r²SCAN single point with band energies, 2 runs (16 atoms, 128 k-points, spin-polarised): 15 s (bands at 5 k-points) and 51 s (bands at 141 k-points) on 16 vCPUs (AMD EPYC).", "r²SCAN single point with band energies, 3 runs (128 atoms, 48 k-points, spin-polarised): from 13 min (bands at 8 k-points) to 28 min (bands at 48 k-points) on 32 vCPUs (Intel Xeon), summing to 57 min.", "The learned potential PET-OMat, relaxations of the shaken end members, with the choice of their supercell (128 atoms): 53 s on 4 vCPUs (AMD EPYC).", "icet and the learned potential PET-OMat, search for a special quasirandom structure, and its relaxation to start DFT from (128 atoms): 39 s on 4 vCPUs (AMD EPYC).", "Together these used 42 vCPU-hours.", "Of these, the runs added for a random alloy's supercell (methods run: r²SCAN, a learned potential) used 42 vCPU-hours.", "A calculation may also rest on runs that weren't added for it.", "Its runs, timed or not, include those on its pure end members."]}}